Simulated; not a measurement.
{"material": "amorphous SiO₂/largely crystalline HfO₂ with an oxide layer of 50% Lu and 50% Pm", "family": "dipole layers between amorphous silica and largely crystalline hafnia", "design": {"dopant": "Lu", "codopant": "Pm", "share": 50}, "added_cations_1e14_per_cm2": {"Lu": 3.63, "Pm": 3.63}, "method": "Learned potentials made this structure. NEP89 quenched the two films, and PET-MAD relaxed them, and then, with every mass set to 25 u, melted the middle of the stack at 5000 K, held it at 3200 K for 4.5 ps, cooled it to 1400 K in 9 ps and then to 100 K, and relaxed it. r²SCAN in our DFT code at 500 eV (PAW, Γ point, dipole correction) then relaxed it for up to 12 steps, towards 0.12 eV/Å. Atoms tagged 0 stayed where the potentials put them, and those tagged 2 moved as one body. The undoped stacks' and crystalline oxides' values were calculated beforehand in our DFT code, with the same PAW files. A threshold shift is the vacuum step of a blank, which is the same stack with a layer of HfO₂, less this stack's. The learned potential is poor for open 4f shells, so it melted La in place of Pm, and only the DFT relaxation tells the two apart. There Pm is trivalent, with its 4f electrons held in the core, so their levels are left out of the gap.", "check_against_measurements": "This method missed its check: for six elements, differences between mean shifts were 0.32 V off, where 0.25 was allowed and predicting no change gives 0.44. That supports a large change's direction, and not its size. The other quantities are unchecked. No measured shift was compared for Lu. No measured shift was compared for Pm.", "limits": "There is no silicon channel, gate metal or fixed charge, and the layer was put at the interface by hand. The potentials have no explicit long-range electrostatics. PET-MAD's energies favour large dipoles more than r²SCAN's do, so it probably exaggerates differences between layers. The slab's free faces can set its gap. The melt's height is fixed by an assumed volume for each oxide, which the added thickness mostly repeats.", "note": "This is one small glass. Its step scatters from glass to glass by 0.6 to 1.2 V, depending on the layer, so only the mean of many is a prediction. A state's shares are as our DFT code divides it among the atoms, and another division would give other shares.", "caution": "Some of these results are doubtful; see the notes after them.", "zero_of_the_shifts": "The blank only adds HfO₂ to HfO₂, which should shift nothing, yet its vacuum step lies 0.26 ± 0.05 V from that of the stack with no layer, for an unknown cause. So the zero of these shifts is unsure by about that much, and those from the blank were mostly more negative than the measured ones.", "threshold_shift_of_all_cells_V": {"mean": -0.48, "standard_error": 0.073, "cells": 127, "mean_from_the_stack_with_no_layer": -0.215}, "r2SCAN": {"vacuum_step_hafnia_less_silica_eV": 0.611, "slab_gap_eV": 3.518, "highest_filled_state_shares": {"O": 0.95, "Si": 0.0, "Hf": 0.05, "Pm": 0.0, "Lu": 0.0}, "lowest_empty_state_shares": {"O": 0.72, "Si": 0.22, "Hf": 0.01, "Pm": 0.04, "Lu": 0.02}, "threshold_shift_V": -1.756, "largest_force_left_eV_per_angstrom": 0.088, "dopants": {"Lu": {"effective_coordination_number": 4.94, "oxygen_bond_angstrom": 2.183, "share_of_its_oxygens_on_Si": 0.39, "share_of_its_oxygens_on_Hf": 0.56}, "Pm": {"effective_coordination_number": 5.13, "oxygen_bond_angstrom": 2.35, "share_of_its_oxygens_on_Si": 0.38, "share_of_its_oxygens_on_Hf": 0.57}}, "Si_O_Si_bridges": 43, "oxygens_on_one_Si": 10, "O_O_bonds": 0}, "structure_from_the_learned_potentials": {"cell_angstrom": [10.5, 10.5, 29.0], "elements": "O O O O O O O O O Si O O Si Si O Si Si Si O O O O O O O Si O O O O O Si O O O O O O O O O O Si Si Si O Si O O O Si O O O Si Si O O Si Si Si O Si O Si Si O O Si O Si Si O Hf O O Hf Hf Hf O O Hf Hf O O O O Hf O O O O Hf Hf Hf Hf Hf O O O O Hf Hf O O O Hf O Hf O O O Hf Hf O O Hf O O Hf O Hf O O O Hf Hf O O O O O O Hf O O O O O O O O O O O Pm O Lu Lu O Pm O Lu O O Pm O O Pm O Lu O O O", "tags": "01101110110101000101001000100111001000011100110111111101000100000100111121112212122111121122111111222112222212221121222222121221111122122212111111111111111111111111", "positions_angstrom": [[2.528, 2.356, 7.711], [2.91, 8.358, 10.805], [9.541, 0.116, 10.658], [9.384, 2.866, 5.438], [3.432, 2.25, 12.898], [1.069, 3.991, 12.322], [8.759, 0.398, 13.295], [5.701, 1.542, 8.097], [5.236, 1.903, 10.805], [2.46, 8.74, 9.275], [9.777, 0.232, 5.708], [0.847, 6.672, 12.186], [1.121, 2.605, 8.485], [9.91, 0.166, 12.251], [4.651, 5.591, 5.169], [5.046, 5.304, 8.323], [5.757, 1.38, 6.484], [10.179, 9.571, 9.592], [10.267, 6.33, 7.524], [9.428, 2.96, 11.421], [6.161, 8.542, 7.826], [0.676, 4.146, 8.329], [0.247, 9.253, 12.548], [8.3, 8.687, 6.157], [2.06, 7.514, 8.309], [2.782, 2.344, 6.093], [3.966, 10.452, 12.012], [6.246, 7.569, 5.383], [6.214, 5.723, 7.291], [1.28, 9.837, 9.356], [3.857, 9.204, 8.597], [1.658, 5.451, 12.856], [2.756, 3.814, 5.405], [6.211, 10.37, 6.009], [7.49, 2.781, 9.73], [10.495, 1.789, 7.644], [9.468, 9.701, 8.163], [2.093, 6.323, 6.0], [4.251, 1.66, 5.87], [4.6, 8.05, 12.86], [1.203, 2.352, 10.083], [5.519, 8.765, 10.521], [6.706, 8.83, 6.329], [8.045, 3.649, 6.025], [4.254, 8.926, 11.574], [5.749, 1.278, 13.502], [3.29, 5.213, 5.987], [8.833, 7.372, 12.574], [0.598, 1.333, 12.4], [4.872, 6.663, 9.238], [4.7, 1.431, 12.301], [5.337, 4.042, 9.289], [10.058, 8.097, 10.311], [1.627, 5.384, 14.483], [1.117, 7.121, 7.038], [8.293, 3.862, 10.665], [1.428, 1.684, 5.444], [7.371, 4.934, 5.197], [9.78, 4.975, 8.29], [0.527, 2.721, 11.51], [6.162, 5.963, 5.686], [6.855, 2.518, 6.048], [9.676, 9.382, 6.592], [8.59, 4.231, 7.465], [10.389, 1.69, 6.012], [5.146, 8.286, 9.007], [3.717, 4.89, 7.517], [0.492, 8.458, 6.347], [8.469, 7.149, 14.187], [9.114, 5.001, 9.785], [5.915, 2.496, 9.445], [10.24, 7.801, 11.913], [3.599, 9.102, 23.831], [0.518, 2.046, 16.804], [9.017, 10.366, 17.43], [0.138, 8.026, 20.112], [1.85, 2.702, 23.401], [1.851, 7.95, 23.399], [8.742, 10.424, 15.369], [7.102, 6.661, 23.768], [1.376, 8.247, 17.947], [3.6, 5.286, 22.301], [5.351, 7.95, 23.4], [5.288, 4.541, 14.245], [1.522, 0.406, 17.944], [4.602, 7.14, 16.017], [6.77, 9.762, 16.003], [0.104, 0.037, 22.3], [8.561, 8.406, 18.839], [1.651, 2.959, 18.269], [0.098, 3.852, 23.825], [5.349, 9.417, 22.012], [1.992, 1.457, 19.684], [3.275, 4.282, 18.382], [5.23, 6.714, 19.67], [10.46, 9.49, 18.692], [5.464, 5.36, 16.142], [7.165, 5.823, 20.066], [0.101, 6.663, 23.767], [3.602, 1.412, 23.774], [1.851, 4.166, 22.009], [7.142, 9.732, 18.264], [5.442, 1.585, 19.702], [8.853, 9.421, 22.008], [1.853, 1.439, 21.819], [8.854, 6.692, 21.813], [8.85, 2.7, 23.394], [0.101, 9.104, 23.825], [8.077, 3.882, 18.16], [7.098, 3.85, 23.821], [5.347, 1.438, 21.813], [7.102, 1.411, 23.764], [9.043, 6.668, 19.744], [1.731, 6.843, 19.619], [5.35, 6.689, 21.816], [7.722, 1.705, 15.521], [5.349, 2.7, 23.395], [8.85, 4.169, 22.006], [8.856, 1.441, 21.812], [0.1, 5.286, 22.299], [1.853, 6.688, 21.816], [7.101, 0.034, 22.299], [0.309, 0.298, 20.163], [3.601, 3.853, 23.827], [0.16, 5.494, 20.214], [7.1, 5.286, 22.299], [3.601, 0.035, 22.305], [5.122, 5.4, 18.166], [8.962, 8.453, 14.971], [4.007, 3.98, 16.442], [1.847, 5.634, 17.899], [3.48, 5.429, 20.133], [1.853, 9.414, 22.008], [8.852, 7.953, 23.396], [6.903, 0.115, 20.046], [3.6, 6.661, 23.771], [0.101, 1.411, 23.771], [5.348, 4.167, 22.005], [3.507, 7.865, 19.614], [7.101, 9.102, 23.824], [10.247, 3.586, 15.707], [7.208, 4.316, 16.394], [9.193, 5.603, 17.971], [5.822, 8.253, 18.49], [6.656, 3.012, 19.205], [2.186, 0.384, 14.197], [9.426, 2.55, 17.991], [0.233, 5.526, 16.318], [5.425, 8.523, 14.816], [2.204, 2.189, 15.464], [8.296, 3.569, 14.374], [6.85, 6.886, 14.241], [5.685, 1.112, 15.72], [0.171, 0.517, 15.419], [5.451, 0.649, 17.863], [3.531, 9.296, 17.849], [9.23, 5.844, 14.737], [3.565, 0.228, 20.023], [5.475, 5.778, 12.341], [4.051, 10.108, 15.407], [3.201, 3.776, 14.43], [3.741, 2.733, 19.615], [3.224, 5.335, 12.505], [7.395, 4.49, 11.834]]}, "structure_after_r2SCAN": {"cell_angstrom": [10.5, 10.5, 29.0], "elements": "O O O O O O O O O Si O O Si Si O Si Si Si O O O O O O O Si O O O O O Si O O O O O O O O O O Si Si Si O Si O O O Si O O O Si Si O O Si Si Si O Si O Si Si O O Si O Si Si O Hf O O Hf Hf Hf O O Hf Hf O O O O Hf O O O O Hf Hf Hf Hf Hf O O O O Hf Hf O O O Hf O Hf O O O Hf Hf O O Hf O O Hf O Hf O O O Hf Hf O O O O O O Hf O O O O O O O O O O O Pm O Lu Lu O Pm O Lu O O Pm O O Pm O Lu O O O", "tags": "01101110110101000101001000100111001000011100110111111101000100000100111121112212122111121122111111222112222212221121222222121221111122122212111111111111111111111111", "positions_angstrom": [[2.528, 2.356, 7.711], [2.914, 8.39, 10.714], [9.687, 0.169, 10.58], [9.384, 2.866, 5.438], [3.414, 2.197, 12.758], [1.165, 4.041, 12.177], [8.788, 0.324, 13.096], [5.701, 1.542, 8.097], [5.226, 1.859, 10.723], [2.483, 8.784, 9.196], [9.777, 0.232, 5.708], [1.051, 6.712, 12.053], [1.121, 2.605, 8.485], [10.039, 0.168, 12.174], [4.651, 5.591, 5.169], [5.046, 5.304, 8.323], [5.757, 1.38, 6.484], [10.293, 9.624, 9.523], [10.267, 6.33, 7.524], [9.484, 2.973, 11.42], [6.161, 8.542, 7.826], [0.676, 4.146, 8.329], [0.428, 9.288, 12.449], [8.3, 8.687, 6.157], [2.06, 7.514, 8.309], [2.782, 2.344, 6.093], [3.949, 10.405, 11.982], [6.246, 7.569, 5.383], [6.214, 5.723, 7.291], [1.362, 9.939, 9.174], [3.876, 9.204, 8.497], [1.858, 5.463, 12.667], [2.756, 3.814, 5.405], [6.211, 10.37, 6.009], [7.522, 2.773, 9.722], [10.495, 1.789, 7.644], [9.468, 9.701, 8.163], [2.093, 6.323, 6.0], [4.251, 1.66, 5.87], [4.628, 7.959, 12.736], [1.235, 2.324, 10.059], [5.524, 8.814, 10.463], [6.706, 8.83, 6.329], [8.045, 3.649, 6.025], [4.254, 8.898, 11.513], [5.768, 1.25, 13.366], [3.29, 5.213, 5.987], [9.007, 7.41, 12.375], [0.676, 1.364, 12.389], [4.872, 6.666, 9.228], [4.696, 1.386, 12.204], [5.377, 4.043, 9.265], [10.281, 8.137, 10.198], [1.853, 5.392, 14.29], [1.117, 7.121, 7.038], [8.33, 3.848, 10.662], [1.428, 1.684, 5.444], [7.371, 4.934, 5.197], [9.78, 4.975, 8.29], [0.59, 2.732, 11.487], [6.162, 5.963, 5.686], [6.855, 2.518, 6.048], [9.676, 9.382, 6.592], [8.59, 4.231, 7.465], [10.389, 1.69, 6.012], [5.134, 8.288, 8.984], [3.717, 4.89, 7.517], [0.492, 8.458, 6.347], [8.597, 7.13, 13.964], [9.114, 5.005, 9.774], [5.947, 2.495, 9.429], [10.442, 7.836, 11.798], [3.789, 8.958, 23.486], [0.567, 1.996, 16.592], [9.187, 10.383, 17.176], [0.35, 7.928, 19.765], [2.04, 2.558, 23.055], [2.041, 7.807, 23.053], [8.824, 10.401, 15.142], [7.292, 6.518, 23.422], [1.601, 8.145, 17.616], [3.789, 5.143, 21.955], [5.54, 7.806, 23.054], [5.417, 4.466, 14.016], [1.695, 0.312, 17.607], [4.737, 7.003, 15.758], [6.885, 9.747, 15.761], [0.294, -0.107, 21.954], [8.753, 8.344, 18.507], [1.762, 2.861, 18.031], [0.288, 3.708, 23.479], [5.539, 9.273, 21.666], [2.149, 1.338, 19.372], [3.447, 4.119, 18.092], [5.396, 6.607, 19.346], [10.656, 9.386, 18.343], [5.627, 5.25, 15.9], [7.41, 5.593, 19.649], [0.291, 6.519, 23.422], [3.792, 1.268, 23.428], [2.041, 4.022, 21.664], [7.308, 9.632, 17.971], [5.591, 1.458, 19.4], [9.042, 9.277, 21.662], [2.042, 1.296, 21.474], [9.044, 6.548, 21.468], [9.04, 2.556, 23.048], [0.291, 8.96, 23.479], [8.163, 3.969, 17.99], [7.287, 3.706, 23.475], [5.537, 1.294, 21.468], [7.291, 1.267, 23.419], [9.26, 6.614, 19.42], [1.927, 6.715, 19.264], [5.54, 6.545, 21.47], [7.808, 1.694, 15.288], [5.538, 2.557, 23.049], [9.04, 4.025, 21.66], [9.046, 1.297, 21.466], [0.29, 5.142, 21.953], [2.043, 6.544, 21.47], [7.29, -0.11, 21.953], [0.478, 0.171, 19.821], [3.79, 3.709, 23.481], [0.344, 5.384, 19.856], [7.289, 5.142, 21.953], [3.79, -0.109, 21.959], [5.283, 5.272, 17.882], [9.076, 8.398, 14.811], [4.315, 3.685, 16.213], [2.064, 5.491, 17.548], [3.652, 5.293, 19.797], [2.043, 9.271, 21.662], [9.042, 7.809, 23.05], [7.079, 0.004, 19.736], [3.79, 6.517, 23.425], [0.291, 1.267, 23.425], [5.538, 4.023, 21.659], [3.705, 7.729, 19.3], [7.291, 8.958, 23.479], [10.394, 3.523, 15.388], [7.416, 4.351, 16.145], [9.386, 5.639, 17.626], [6.002, 8.138, 18.178], [6.73, 2.886, 18.802], [2.284, 0.39, 14.106], [9.526, 2.66, 17.75], [0.385, 5.47, 16.046], [5.5, 8.492, 14.658], [2.277, 2.19, 15.302], [8.446, 3.569, 14.208], [6.97, 6.907, 13.952], [5.765, 1.15, 15.554], [0.259, 0.492, 15.143], [5.539, 0.49, 17.612], [3.694, 9.263, 17.658], [9.347, 5.791, 14.447], [3.722, 0.078, 19.687], [5.591, 5.787, 12.281], [4.103, 10.046, 15.266], [3.317, 3.715, 14.271], [3.888, 2.591, 19.332], [3.39, 5.291, 12.234], [7.446, 4.473, 11.832]]}, "notes_on_the_results": {"known_limit": "Where our DFT code holds a lanthanide's 4f shell in the core, it uses pslibrary's PAW files with an added f projector. That projector was set by agreement with VASP, so a repeat in VASP isn't wholly independent. "}, "run_times": ["melt and quench of 2 cells with the learned potential PET-MAD, 64 runs (164 atoms): 2,799 to 5,466 s each on 4 vCPUs (AMD EPYC, Intel Xeon).", "r²SCAN relaxation in our DFT code, 128 runs (164 atoms): 192 to 1,588 s each on 16 vCPUs (AMD EPYC, Intel Xeon).", "HSE06 single point in our DFT code, 4 runs (164 atoms): 889 to 1,066 s each on 16 vCPUs (Intel Xeon)."]}